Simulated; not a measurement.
{"formula": "AgAl5Se8", "space_group": "P-42m", "property": "Seebeck coefficient against doping and temperature", "of": {"carriers": "holes"}, "method": {"name": "Boltzmann equation at a constant relaxation time, on HSE06's bands with spin–orbit coupling, as our own script fitted them to its levels and r²SCAN's", "program": "The DFT code and BoltzTraP2 26.3.1", "known_error": "In our only tests with gaps over 1 eV in r²SCAN, on three oxides and TiCoSb, whose gaps reach 2.2 eV, it fell short of all 14 measured coefficients, typically by a third. Our checks add no k-points between the lines that a note describes, so a value can occasionally be off by several times what they show, above all where many bands cross near an edge, as in a supercell."}, "notes": ["Each mass is that of one parabolic band with as many holes and the same conductivity or Seebeck coefficient.", "While one sign of carrier conducts, the coefficient depends on how the relaxation time changes with energy, and not on its length. The second set of values has scattering in proportion to the density of states, which in doped crystals missed measurements by more, nearly always falling short, and sometimes had the wrong sign.", "The highest power factor is sought among the dopings of 10¹⁷ to 10²¹ per cm³ that give the coefficient the carriers' own sign, and leave the Fermi level within 0.5 eV of the gap.", "Doping only moves the Fermi level in the static crystal's bands, which is crude at 10²¹ per cm³. Phonon drag and polarons are left out, and whether the crystal can be so doped or so heated isn't calculated.", "The remaining notes are on the crystal's structure and ground state.", "r²SCAN+rVV10 puts Cu's and Ag's filled d levels too high, so such a compound's gap is typically 0.6 to 1.1 eV too narrow, and can close."], "caution": "Some of these results are doubtful; see the notes after them.", "structure": {"cell": {"a": 5.447, "c": 11.552}, "sites": [["Ag", "1a", 0, 0, 0], ["Al", "1b", 0.5, 0.5, 0.5], ["Al", "4m", 0, 0.5, 0.2562], ["Se", "4n", 0.2362, 0.2362, 0.3885], ["Se", "4n", 0.2689, 0.2689, 0.8611]], "relaxed_in": "r²SCAN+rVV10", "starting_structure": "a calculated one, made by putting other elements into a structure from the Materials Project or the Crystallography Open Database and relaxing it with the learned potential PET-OMat"}, "values": {"net_doping_per_cm3": [1e+18, 1e+19, 1e+20, 1e+21], "seebeck_coefficient_microvolt_per_K": {"300 K": [630, 431, 233, 56], "600 K": [690, 491, 293, 103], "900 K": [725, 527, 329, 135]}, "seebeck_coefficient_with_scattering_by_density_of_states_microvolt_per_K": {"300 K": [618, 420, 226, 45], "600 K": [676, 477, 279, 83], "900 K": [709, 510, 312, 118]}, "seebeck_coefficient_by_axis_microvolt_per_K": {"a": {"300 K": [630, 432, 233, 56], "600 K": [690, 491, 293, 103], "900 K": [725, 527, 329, 135]}, "c": {"300 K": [null, null, null, null], "600 K": [null, null, null, null], "900 K": [null, null, null, null]}}, "conductivity_over_relaxation_time_1e18_per_ohm_m_s": {"300 K": [0.03, 0.3, 3.0, 30], "600 K": [0.03, 0.3, 3.0, 29], "900 K": [0.029, 0.29, 2.9, 27]}, "conductivity_over_relaxation_time_by_axis_1e18_per_ohm_m_s": {"a": {"300 K": [0.045, 0.45, 4.5, 44], "600 K": [0.045, 0.45, 4.5, 43], "900 K": [0.043, 0.43, 4.3, 41]}, "c": {"300 K": [null, null, null, null], "600 K": [null, null, null, null], "900 K": [null, null, null, null]}}, "fermi_level_below_the_valence_band_top_eV": {"300 K": [-0.13, -0.07, 0.0, 0.14], "600 K": [-0.3, -0.18, -0.05, 0.13], "900 K": [-0.49, -0.31, -0.13, 0.11]}, "conductivity_mass_in_electron_masses": {"300 K": [0.94, 0.94, 0.93, 0.95], "600 K": [0.95, 0.95, 0.95, 0.99], "900 K": [0.98, 0.98, 0.99, 1.0]}, "seebeck_mass_in_electron_masses": {"300 K": [2.9, 2.9, 2.7, 1.9], "600 K": [2.3, 2.3, 2.2, 1.9], "900 K": [2.0, 2.0, 2.0, 1.8]}, "highest_power_factor_over_relaxation_time_1e10_W_per_m_K2_s": {"300 K": 18, "600 K": 36, "900 K": 52}, "doping_at_that_power_factor_per_cm3": {"300 K": 2e+20, "600 K": 4e+20, "900 K": 6e+20}, "seebeck_coefficient_at_that_power_factor_microvolt_per_K": {"300 K": 167, "600 K": 169, "900 K": 172}, "gap_of_these_bands_eV": 2.24}, "ground_state": {"method": "r²SCAN+rVV10", "program": "dft", "energy_above_hull_meV_per_atom": 14, "magnetic_order": "none"}, "notes_on_the_results": {"notes": ["The bands are r²SCAN's, corrected by a fit to HSE06's own levels at 36 k-points. Near the edges the fit misses a point that is left out of it by about 2 meV, on average.", "The bands have a gap of 2.24 eV, against a gap of 1.82 eV in r²SCAN with spin–orbit coupling.", "Within 0.3 eV of their top, the valence bands have maxima at A (one valley, shared by 2 bands) and at Γ (one valley, 0.27 eV lower). Valleys with a barrier of under 15 meV between them count as one. Where two bands cross, the interpolation can make the crossing look like a valley.", "The sums count the calculated bands' states within 1.2 eV of the band edges, with BoltzTraP2's limit on the Fermi function's argument (fd._FD_XMAX) set to 60. For the second set, our script finds the mean squared velocity at each energy in bins of 0.005 meV, on up to eight randomly shifted k-meshes.", "BoltzTraP2 interpolated the bands from 688 k-points that symmetry leaves distinct, and misses further points near the edges by about 1 meV. The crystal's lattice planes lie up to 11.6 Å apart, so each k-point near a band edge was put on a line of 16 across the zone, at right angles to those planes. As a check, the sums were repeated with lines of half as many, and with a Fourier series that is smoother from one line to the next, each time with other random shifts. That changes the given tables of Seebeck coefficients and conductivities by 5% or less, with a coefficient's size taken as at least 86 μV/K and at most 500. Any that it changes by over 5%, or doesn't give, is null, as is an axis's coefficient wherever its conductivity is. So is any mass or power factor that rests on one, or itself changes by over 10%, or whose best doping isn't settled. The values along an axis are null wherever it conducts under 2% as well as the best, since the fit's errors of a few meV can exceed the bands' own dispersion along it.", "The values without an axis are for grains of all orientations side by side. It can conduct under 5% as well along c as it does at best, so the coefficient there is of little use."]}, "run_times": {"this_property": ["r²SCAN single point, 2 runs (14 atoms): 12 s (32 k-points) and 25 s (128 k-points) on 4 vCPUs (AMD EPYC).", "r²SCAN single point with band energies, 2 runs (14 atoms, 32 k-points): 16 s (bands at 12 k-points) and 23 s (bands at 26 k-points) on 4 vCPUs (AMD EPYC).", "r²SCAN+SOC single point with band energies, 7 runs (14 atoms, 32 k-points): from 18 s (bands at 6 k-points) to 2.4 min (bands at 87 k-points) on 16 vCPUs (Intel Xeon), summing to 7.7 min.", "Gaussian-process model of a hybrid's correction to the bands, 3 runs: 1 to 3 s each on 4 vCPUs (AMD EPYC), summing to 6 s.", "HSE06+SOC single point with band energies, 4 runs (14 atoms, 18 k-points, light settings): from 2.6 min (bands at 6 k-points) to 3.0 min (bands at 9 k-points) on 32 vCPUs (Intel Xeon), summing to 11 min.", "r²SCAN+SOC single point with band energies, 5 runs (14 atoms, 32 k-points): from 80 s to 2.8 min (both of those: bands at 85 k-points) on 16 vCPUs (Intel Xeon), summing to 9.4 min.", "BoltzTraP2, band interpolation and Boltzmann transport, 3 runs (14 atoms, 22 bands): from 17 s (361 irreducible k-points) to 23 s (688 irreducible k-points) on 4 vCPUs (AMD EPYC), summing to 58 s.", "BoltzTraP2, band interpolation and search for valleys (14 atoms, 22 bands, 271 irreducible k-points): 3 s on 4 vCPUs (AMD EPYC).", "Together these used 11 vCPU-hours."]}}